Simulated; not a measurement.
{"material": "amorphous SiO₂/largely crystalline HfO₂ with an oxide layer of 50% Be and 50% V, at 10.9×10¹⁴ cations/cm²", "family": "thinner and thicker dipole layers between amorphous silica and largely crystalline hafnia", "design": {"dopant": "V", "codopant": "Be", "share": 50, "cations": 12}, "added_cations_1e14_per_cm2": {"Be": 5.44, "V": 5.44}, "method": "Learned potentials made this structure. NEP89 quenched the two films, and PET-MAD relaxed them, and then, with every mass set to 25 u, melted the middle of the stack at 5000 K, held it at 3200 K for 4.5 ps, cooled it to 1400 K in 9 ps and then to 100 K, and relaxed it. r²SCAN at 500 eV (PAW, Γ point, dipole correction) then relaxed it for up to 12 steps, towards 0.12 eV/Å. Atoms tagged 0 stayed where the potentials put them, and those tagged 2 moved as one body. The undoped stacks' and crystalline oxides' values were calculated beforehand in the DFT code, with the same PAW files. A threshold shift is the vacuum step of a blank, which is the same stack with a layer of HfO₂, less this stack's. The blank's layer has as many cations as this one. What HSE06 adds to the blank is taken from a blank with eight. No cell was tested for whether bonds still join the silica to the hafnia.", "check_against_measurements": "At this dose the method failed its check. With La, Al and Y, mean shifts from the blank were 0.37 V off, where predicting no shift gives 0.29, though the three came out in the measured order. From the stack with no layer, which wasn't the check's zero, they were 0.20 V off. The measured values were interpolated or scaled from other doses, and the other elements and quantities are unchecked at this one. No measured shift was compared for Be. No measured shift was compared for V.", "limits": "There is no silicon channel, gate metal or fixed charge, and the layer was put at the interface by hand. The potentials have no explicit long-range electrostatics. PET-MAD's energies favour large dipoles more than r²SCAN's do, so it probably exaggerates differences between layers. The slab's free faces can set its gap. The melt's height is fixed by an assumed volume for each oxide, which the added thickness mostly repeats.", "note": "This is one small glass. Its step scatters from glass to glass by 0.6 to 1.2 V, depending on the layer, so only the mean of many is a prediction. A state's shares are as the DFT code divides it among the atoms, and another division would give other shares.", "zero_of_the_shifts": "The blank only adds HfO₂ to HfO₂, which should shift nothing, yet its vacuum step lies 0.41 ± 0.05 V from that of the stack with no layer, for an unknown cause. So the zero of these shifts is unsure by about that much, and those from the blank were mostly more negative than the measured ones. This layer's mean shift is negative from the blank and positive from the stack with no layer, so the calculation doesn't show which way it moves a threshold.", "threshold_shift_of_all_cells_V": {"mean": -0.042, "standard_error": 0.078, "cells": 124, "mean_from_the_stack_with_no_layer": 0.357}, "r2SCAN": {"vacuum_step_hafnia_less_silica_eV": -0.377, "slab_gap_eV": 0.722, "highest_filled_state_shares": {"O": 0.94, "Si": 0.0, "Hf": 0.04, "V": 0.01, "Be": 0.02}, "lowest_empty_state_shares": {"O": 0.27, "Si": 0.02, "Hf": 0.01, "V": 0.7, "Be": 0.0}, "threshold_shift_V": -1.945, "largest_force_left_eV_per_angstrom": 0.067, "dopants": {"Be": {"effective_coordination_number": 3.21, "oxygen_bond_angstrom": 1.578, "share_of_its_oxygens_on_Si": 0.11, "share_of_its_oxygens_on_Hf": 0.58}, "V": {"effective_coordination_number": 3.87, "oxygen_bond_angstrom": 1.716, "share_of_its_oxygens_on_Si": 0.3, "share_of_its_oxygens_on_Hf": 0.39}}, "Si_O_Si_bridges": 41, "oxygens_on_one_Si": 14, "O_O_bonds": 0}, "structure_from_the_learned_potentials": {"cell_angstrom": [10.5, 10.5, 30.0], "elements": "O O O O O Si Si O Si Si Si Si O O O O O O Si O O O Si O Si Si O Si Si O O O O O O Si O O O O Si O O O O Si Si Si O O O Si Si Si O O O O O O O Si O O O Si O O Si Si O O Hf Hf O Hf Hf O Hf O O O O O Hf O O O O Hf O O Hf Hf Hf Hf Hf O Hf O O Hf Hf O O O O O O O O Hf O O Hf O Hf O O O O O Hf O O Hf O O O O O Hf O O O O Hf O Hf O O O Hf O O O O O O V O O Be O O V O Be V O O Be Be O O Be O V O O V Be O V O O O", "tags": "111000101010110100111100010011000101110011101011010100111101110001110000212121122211121111122121111122212111222222222221211111122122211121121222111111111111111111111111111111111", "positions_angstrom": [[9.3, 9.632, 10.571], [1.368, 7.432, 10.12], [9.256, 7.998, 12.771], [3.056, 2.138, 5.333], [9.836, 2.84, 7.626], [6.588, 8.017, 8.583], [8.633, 4.753, 11.352], [6.633, 6.939, 7.379], [2.736, 8.153, 9.424], [5.746, 5.693, 6.891], [7.195, 2.283, 10.482], [9.728, 3.36, 6.072], [0.762, 2.033, 9.634], [2.603, 10.427, 11.82], [7.892, 8.933, 8.428], [1.057, 2.272, 12.133], [4.562, 0.267, 6.501], [6.863, 2.815, 7.566], [5.967, 6.347, 11.332], [5.765, 10.19, 17.279], [6.866, 1.928, 12.015], [6.336, 7.268, 10.026], [1.737, 2.535, 6.167], [1.404, 1.349, 7.243], [3.181, 6.99, 6.746], [0.515, 5.997, 10.101], [0.522, 5.616, 8.575], [4.098, 9.515, 7.367], [9.148, 9.462, 12.195], [3.907, 9.042, 18.842], [2.936, 9.624, 8.519], [5.341, 8.984, 8.256], [10.031, 4.957, 6.197], [10.458, 10.325, 12.834], [1.696, 6.51, 6.345], [1.457, 3.043, 10.71], [3.679, 8.354, 10.726], [8.353, 8.704, 15.172], [3.284, 7.019, 8.381], [5.412, 4.876, 8.252], [3.94, 9.419, 11.904], [3.076, 3.215, 10.838], [8.378, 3.414, 10.417], [1.871, 3.975, 6.935], [7.609, 4.234, 18.971], [6.883, 3.196, 5.971], [3.786, 4.208, 11.96], [2.755, 9.149, 17.65], [3.531, 8.483, 6.244], [4.495, 3.241, 13.045], [0.426, 2.668, 5.211], [4.964, 7.654, 14.023], [5.512, 3.273, 8.366], [0.095, 1.511, 8.199], [9.492, 5.98, 10.671], [7.19, 5.365, 11.649], [4.669, 5.351, 11.216], [1.009, 4.587, 10.772], [6.562, 4.777, 5.842], [7.552, 0.882, 9.736], [5.301, 10.246, 11.644], [8.526, 10.186, 9.247], [9.449, 0.382, 8.101], [4.343, 6.039, 6.166], [8.344, 2.953, 5.364], [6.404, 0.499, 12.617], [5.782, 2.824, 9.88], [5.792, 7.257, 12.664], [0.892, 5.282, 7.037], [4.426, 1.811, 6.124], [4.299, 2.592, 7.547], [5.72, 2.302, 5.276], [7.393, 1.867, 24.359], [1.205, 1.571, 18.468], [2.14, 0.724, 24.778], [0.558, 8.667, 20.579], [3.892, 1.874, 24.358], [5.567, 9.593, 21.079], [6.854, 8.638, 16.896], [2.137, 5.977, 24.786], [0.389, 3.127, 22.78], [9.14, 8.417, 24.728], [5.415, 7.084, 20.621], [2.135, 7.12, 20.629], [5.485, 0.142, 19.216], [5.644, 0.723, 24.782], [0.806, 4.552, 14.658], [9.88, 6.238, 17.377], [2.281, 9.623, 21.2], [7.605, 3.051, 20.618], [0.865, 2.622, 16.626], [0.387, 5.652, 22.972], [3.887, 7.127, 24.356], [8.879, 0.315, 19.37], [9.14, 9.785, 23.249], [3.625, 3.315, 20.513], [5.867, 5.588, 19.214], [9.217, 4.367, 21.102], [9.286, 5.464, 19.424], [8.927, 9.592, 17.462], [9.137, 5.975, 24.789], [0.389, 1.87, 24.359], [5.641, 9.788, 23.253], [1.476, 2.271, 20.325], [5.639, 5.979, 24.785], [7.074, 1.403, 19.584], [9.056, 9.473, 21.107], [3.822, 5.188, 19.583], [7.392, 0.402, 22.961], [5.639, 3.165, 24.733], [9.141, 3.162, 24.741], [2.139, 9.791, 23.25], [2.136, 8.418, 24.722], [0.389, 8.378, 22.769], [7.39, 7.124, 24.358], [0.389, 0.405, 22.963], [9.139, 4.534, 23.266], [7.399, 3.125, 22.78], [5.636, 8.42, 24.728], [1.995, 5.903, 16.407], [3.89, 8.379, 22.77], [5.612, 0.758, 13.992], [4.155, 1.961, 14.496], [2.161, 4.511, 21.26], [2.33, 0.194, 17.604], [7.233, 8.173, 20.724], [2.324, 1.038, 14.202], [7.394, 8.374, 22.772], [3.889, 5.651, 22.973], [4.328, 1.546, 19.901], [3.893, 0.405, 22.966], [5.64, 4.539, 23.264], [2.142, 3.165, 24.733], [0.355, 10.324, 19.396], [1.53, 8.11, 18.204], [2.976, 3.031, 18.289], [0.388, 7.126, 24.355], [7.281, 9.349, 19.152], [3.754, 8.227, 20.729], [9.138, 0.718, 24.779], [3.062, 3.721, 15.432], [7.392, 5.651, 22.972], [2.137, 4.538, 23.262], [3.892, 3.127, 22.776], [9.916, 7.243, 19.915], [8.882, 6.107, 14.66], [5.865, 8.14, 15.202], [4.111, 6.316, 14.53], [5.703, 4.005, 20.957], [9.575, 9.748, 15.899], [9.555, 0.87, 15.513], [1.738, 7.236, 14.149], [8.795, 7.582, 14.152], [5.152, 4.566, 17.421], [1.078, 5.33, 19.006], [3.988, 3.486, 17.012], [9.051, 3.474, 15.571], [1.924, 8.397, 15.281], [2.453, 5.786, 14.44], [7.632, 6.348, 20.141], [0.577, 9.031, 15.593], [0.224, 2.426, 21.254], [1.488, 3.586, 15.704], [2.643, 5.022, 12.848], [9.662, 1.714, 18.05], [2.328, 5.618, 20.166], [6.315, 7.041, 17.886], [9.55, 4.584, 14.45], [9.314, 1.81, 20.812], [7.757, 10.128, 12.686], [1.001, 6.44, 17.699], [9.821, 2.191, 16.49], [4.805, 2.123, 16.379], [1.425, 0.733, 12.795], [9.258, 4.184, 12.744], [3.102, 8.605, 16.183], [3.907, 8.766, 13.388]]}, "structure_after_r2SCAN": {"cell_angstrom": [10.5, 10.5, 30.0], "elements": "O O O O O Si Si O Si Si Si Si O O O O O O Si O O O Si O Si Si O Si Si O O O O O O Si O O O O Si O O O O Si Si Si O O O Si Si Si O O O O O O O Si O O O Si O O Si Si O O Hf Hf O Hf Hf O Hf O O O O O Hf O O O O Hf O O Hf Hf Hf Hf Hf O Hf O O Hf Hf O O O O O O O O Hf O O Hf O Hf O O O O O Hf O O Hf O O O O O Hf O O O O Hf O Hf O O O Hf O O O O O O V O O Be O O V O Be V O O Be Be O O Be O V O O V Be O V O O O", "tags": "111000101010110100111100010011000101110011101011010100111101110001110000212121122211121111122121111122212111222222222221211111122122211121121222111111111111111111111111111111111", "positions_angstrom": [[9.335, 9.669, 10.527], [1.36, 7.464, 10.095], [9.34, 8.052, 12.702], [3.056, 2.138, 5.333], [9.836, 2.84, 7.626], [6.588, 8.017, 8.583], [8.633, 4.798, 11.324], [6.633, 6.939, 7.379], [2.736, 8.162, 9.419], [5.746, 5.693, 6.891], [7.217, 2.321, 10.456], [9.728, 3.36, 6.072], [0.756, 2.07, 9.625], [2.662, 10.528, 11.733], [7.892, 8.933, 8.428], [1.137, 2.351, 12.113], [4.562, 0.267, 6.501], [6.863, 2.815, 7.566], [5.992, 6.386, 11.321], [5.931, 10.466, 17.076], [6.94, 1.977, 11.996], [6.365, 7.279, 10.007], [1.737, 2.535, 6.167], [1.404, 1.349, 7.243], [3.181, 6.99, 6.746], [0.487, 6.041, 10.091], [0.522, 5.616, 8.575], [4.098, 9.515, 7.367], [9.198, 9.521, 12.148], [4.075, 9.315, 18.656], [2.936, 9.624, 8.519], [5.341, 8.984, 8.256], [10.031, 4.957, 6.197], [10.499, 10.415, 12.756], [1.696, 6.51, 6.345], [1.458, 3.114, 10.67], [3.695, 8.389, 10.704], [8.517, 8.873, 15.072], [3.284, 7.019, 8.381], [5.412, 4.876, 8.252], [3.992, 9.508, 11.827], [3.068, 3.35, 10.714], [8.374, 3.472, 10.367], [1.871, 3.975, 6.935], [7.735, 4.52, 18.796], [6.883, 3.196, 5.971], [3.791, 4.273, 11.897], [2.935, 9.402, 17.457], [3.531, 8.483, 6.244], [4.48, 3.222, 12.912], [0.426, 2.668, 5.211], [5.061, 7.807, 13.958], [5.512, 3.273, 8.366], [0.095, 1.511, 8.199], [9.45, 6.039, 10.612], [7.19, 5.385, 11.663], [4.698, 5.408, 11.168], [0.949, 4.634, 10.788], [6.562, 4.777, 5.842], [7.559, 0.912, 9.71], [5.359, 10.317, 11.545], [8.517, 10.198, 9.235], [9.449, 0.382, 8.101], [4.343, 6.039, 6.166], [8.344, 2.953, 5.364], [6.447, 0.545, 12.564], [5.779, 2.825, 9.876], [5.84, 7.375, 12.583], [0.892, 5.282, 7.037], [4.426, 1.811, 6.124], [4.299, 2.592, 7.547], [5.72, 2.302, 5.276], [7.528, 2.167, 24.177], [1.342, 1.792, 18.316], [2.275, 1.024, 24.597], [0.697, 8.93, 20.42], [4.027, 2.174, 24.177], [5.7, 9.901, 20.88], [7.014, 8.899, 16.76], [2.272, 6.277, 24.605], [0.524, 3.427, 22.598], [9.275, 8.717, 24.546], [5.555, 7.37, 20.449], [2.291, 7.397, 20.45], [5.621, 0.443, 19.012], [5.78, 1.023, 24.6], [0.843, 4.763, 14.581], [10.052, 6.44, 17.171], [2.421, 9.907, 21.003], [7.738, 3.332, 20.45], [0.976, 2.792, 16.455], [0.522, 5.952, 22.79], [4.023, 7.427, 24.174], [9.009, 0.589, 19.232], [9.276, 10.085, 23.068], [3.77, 3.603, 20.353], [6.003, 5.87, 19.053], [9.352, 4.652, 20.908], [9.401, 5.742, 19.237], [9.139, 9.818, 17.327], [9.273, 6.275, 24.607], [0.524, 2.17, 24.178], [5.776, 10.088, 23.072], [1.598, 2.546, 20.145], [5.775, 6.279, 24.604], [7.211, 1.681, 19.417], [9.186, 9.712, 20.916], [3.968, 5.472, 19.414], [7.527, 0.702, 22.779], [5.774, 3.466, 24.552], [9.276, 3.462, 24.56], [2.274, 10.091, 23.068], [2.272, 8.718, 24.54], [0.524, 8.678, 22.587], [7.526, 7.424, 24.177], [0.524, 0.705, 22.782], [9.274, 4.834, 23.085], [7.534, 3.425, 22.598], [5.771, 8.72, 24.546], [2.177, 6.114, 16.272], [4.026, 8.679, 22.588], [5.633, 0.804, 13.921], [4.203, 2.026, 14.445], [2.294, 4.789, 21.076], [2.499, 0.448, 17.411], [7.34, 8.479, 20.551], [2.361, 1.072, 14.155], [7.53, 8.674, 22.59], [4.024, 5.952, 22.791], [4.456, 1.846, 19.678], [4.028, 0.705, 22.784], [5.775, 4.84, 23.082], [2.277, 3.465, 24.552], [0.499, 10.585, 19.234], [1.724, 8.355, 17.992], [3.096, 3.335, 18.106], [0.523, 7.426, 24.174], [7.417, 9.624, 18.948], [3.892, 8.52, 20.554], [9.274, 1.018, 24.598], [3.14, 3.892, 15.266], [7.527, 5.951, 22.79], [2.272, 4.838, 23.081], [4.027, 3.427, 22.595], [10.138, 7.513, 19.61], [8.853, 6.225, 14.594], [6.028, 8.332, 15.06], [4.221, 6.466, 14.451], [5.846, 4.288, 20.777], [9.744, 9.952, 15.753], [9.682, 1.069, 15.351], [1.866, 7.411, 14.025], [8.861, 7.694, 14.092], [5.278, 4.844, 17.246], [1.249, 5.562, 18.834], [4.112, 3.767, 16.842], [9.101, 3.629, 15.517], [2.097, 8.621, 15.108], [2.555, 5.961, 14.37], [7.798, 6.67, 19.957], [0.758, 9.267, 15.414], [0.355, 2.726, 21.089], [1.584, 3.758, 15.542], [2.698, 5.118, 12.794], [9.78, 1.953, 17.907], [2.49, 5.896, 20.003], [6.44, 7.315, 17.728], [9.593, 4.731, 14.396], [9.446, 2.082, 20.668], [7.79, 10.158, 12.628], [1.151, 6.682, 17.56], [9.936, 2.372, 16.359], [4.928, 2.371, 16.244], [1.485, 0.798, 12.74], [9.3, 4.255, 12.7], [3.288, 8.855, 15.989], [3.978, 8.899, 13.322]]}, "run_times": ["melt and quench of 2 cells with the learned potential PET-MAD, 64 runs (177 atoms): 2,160 to 5,797 s each on 4 vCPUs (AMD EPYC, Intel Xeon).", "r²SCAN relaxation, 128 runs (177 atoms): 133 to 955 s each on 16 vCPUs (AMD EPYC, Intel Xeon).", "HSE06 single point, 4 runs (177 atoms): 702 to 1,275 s each on 16 vCPUs (AMD EPYC, Intel Xeon)."]}